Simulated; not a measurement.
{"property": "core-level binding energies and their shifts (XPS)", "surface": "bare amorphous Al₂O₃", "species": "HBr (hydrogen bromide), after a reaction on the surface. It is split into Br (bonded to the surface's Al) and H (bonded to the surface's O). Within the adsorbate 1 Br–H bond opened.", "structure_from": "r²SCAN+rVV10 in our DFT code relaxed it, after a search with a learned potential. That search was for the whole adsorbate and met this product on the way, so other products may lie lower, and the barrier to it wasn't calculated. In that functional it lies at -2.39 eV from the clean slab and the free adsorbate.", "series": ["Core levels of the products of the adsorption of the hydrogen halides on bare amorphous Al₂O₃, changing the halogen", "Core levels of the products of the adsorption of HBr on bare Al₂O₃, changing its form and face", "Core levels of the products of the adsorption of HBr on amorphous Al₂O₃, changing how the surface is ended"], "slab": "The slab was cut from a glass that the learned potential PET-MAD-S 1.6 quenched from the melt, and that r²SCAN+rVV10 relaxed to zero stress. Its lower part is held, and carries three split water molecules. That potential placed the water, and annealed the slab, and r²SCAN+rVV10 then chose among several forms. Here its cell has 36 Al, 57 O, 7 H and Br in all, on 1.11 nm², which makes 0.90 of the added species per nm². This is one patch of 1.1 nm² of one glass, whose sites differ from each other and from other patches'.", "definition": "A binding energy is the energy that takes one electron out of that atom's core shell, with the other electrons relaxed and the nuclei held, as in the main line of an X-ray photoelectron spectrum (XPS). It counts from the clean face's vacuum level, with the substrate's own lines held where they are on the clean face, as spectra are aligned in practice. A measured spectrum counts from the sample's Fermi level, and so lies several eV lower, so it's the distances between the lines here, the substrate's included, that compare with one. A shift is this line less the other, so that a positive one is a higher binding energy. Its initial-state part is the change in the depth of the shell's Kohn–Sham level without a hole, and its final-state part is the rest, which is negative where the hole is better screened. Satellites, multiplets and vibrations are left out.", "method": "Plane-wave PAW DFT in VASP 6.6.1, in r²SCAN, HSE06 and PBEsol, all on that one structure, with a cutoff of 450 eV, real-space projectors, Gaussian smearing of 0.05 eV, the Γ point, and the Coulomb kernel cut off across the vacuum. The PAW files are Al_GW, O, H and Br_GW. Each energy is the difference of two self-consistent total energies, with and without the hole (ΔSCF). The hole is spherical and has no spin, and the rest of the core is frozen. The runs have no spin. The electron leaves the slab. Our own classical correction turns the thin slab, with a hole in every cell, into a thick solid with one hole. It treats the hole as a charge in a layered dielectric (after Komsa and Pasquarello, Phys. Rev. Lett. 110, 095505, 2013), whose permittivity is the slab's own answer to a field in r²SCAN. With a hole the bands' fillings are held, with few or no empty bands, so VASP's warnings of too few bands and of their order are expected. The energy is minimised until a step gains under 3 meV, or for at most 16 steps (twice, if those still gain over 30), in PBEsol from the ground state's orbitals, and then in each other functional from the last one's. That aims at the state which grows out of the ground state, though where the hole pulls an empty level down, electrons can drift into it. Charges are Bader's, from critic2, and count the hole's own. They're only a rough guide to a shift, since a hole makes its atom's basin swell, and the border between two atoms of one element moves easily. So a species' gain of Bader electrons overstates what the hole draws from the slab, most of all where its atom is bonded to the surface. A bond here is a distance within about 0.4 Å of the sum of two covalent radii.", "scale": "The calculation gives only differences, so each functional is made to match one measured line of each element, which no shift depends on: Br 3d5/2 at 77.36 eV in HBr gas (as given by Beach, 1985); Al 2p3/2 at 72.7 eV from the Fermi level in aluminium (as given by Preobrajenski et al., 2021), with HSE06 made to match r²SCAN on AlCl3 gas instead; O 1s at 539.9 eV in H2O gas (as given by Ozaki et al., 2016). ", "known_errors": "Our lab check was on OH, water and small molecules on oxides, half of them on TiO₂. r²SCAN missed 14 measured shifts between two lines of one element in one sample by 0.30 eV on average, or 11% of their mean size (HSE06 by 0.31 eV and PBEsol by 0.29 eV), and by 1.1 at most, and had the right sign in 14 of the 14 of 0.2 eV or more. It missed 4 distances between lines of unlike elements by 0.34 eV on average, or 0.16% (HSE06 by 0.26 eV and PBEsol by 0.53 eV), and by 0.5 at most. That met our own marks. It had no case like this one, with such a species on this sort of substrate, so these values' errors may be larger. The scale of Al is set in a metallic crystal, and carries over to other materials less well. On such scales r²SCAN's binding energies of gases were off from measurements by -0.1 to +0.1 eV for Sn, -1.2 to -0.3 eV for Ti, -1.1 to -0.3 eV for Cr, +0.3 to +0.4 eV for Fe and +0.2 to +0.9 eV for Co (at most 0.3%), and no other element was tested. A distance between such a line and another element's has that error too, and shifts between like compounds should be surer. On the molecules by which we chose the PAW files, r²SCAN's shifts differed on average from those of all-electron PySCF, whose whole core relaxes, by 0.08 eV for Br (3%; 4 molecules; 0.01 eV in the final-state part alone), 0.15 eV for Al (6%; 6 molecules; 0.09 eV in the final-state part alone) and 0.03 eV for O (2%; 8 molecules; 0.05 eV in the final-state part alone). In tests on a few insulators and semiconductors, a line moved by 0.03 eV on average and 0.16 at most with the holes twice as far apart, at the same coverage (21 holes, in PBEsol); by 0.03 eV on average and 0.10 at most with a thicker slab (9 holes, in PBEsol); by 0.01 eV on average and 0.08 at most with a finer k-mesh (15 holes, in PBEsol); by 0.03 eV on average and 0.13 at most with a cutoff of 600 eV and exact projectors (9 holes, in r²SCAN). Between our thin slabs of one compound, the distance of the substrate's own lines from each other varies by up to about 0.4 eV (0.7 in SrTiO₃). No shift of a surface species from a free molecule was checked against measurements, and such a one also has the error of the face's vacuum level. The lines are for this coverage, and include the field of the species in the other cells. In three PBEsol tests outside metals, a quarter of the coverage moved a line by 0.14 to 0.37 eV, or 14 to 27% of the species' change to the vacuum level. A line also depends on its structure: bonds 0.02 Å shorter moved one molecule's Hf 4f by 0.22 eV.", "substrate": {"about": "Its own lines are of a hole on one atom near the clean slab's middle, which is only 4 Å under its outermost atoms, moved by their initial-state shifts to the mean of that element's atoms there.", "binding_energy_eV": {"Al 2p3/2": {"r²SCAN": 80.01, "HSE06": 79.96, "PBEsol": 79.77}, "O 1s": {"r²SCAN": 536.87, "HSE06": 536.83, "PBEsol": 536.89}}, "standard_deviation_of_those_atoms'_levels_in_r²SCAN_eV": {"Al": 0.31, "O": 0.49}, "electronic_permittivity_in_the_slab's_middle_in_r²SCAN": 2.8, "change_of_the_vacuum_level_from_the_clean_face's_in_r²SCAN_eV": 0.22}, "lines": [{"line": "Br 3d5/2", "atom": "Br1", "which_is": "Br, bonded to Al of the surface", "atoms_like_it_with_itself": 1, "bond_lengths_ang": {"surface Al": [2.28]}, "height_over_the_clean_face's_outermost_heavy_atom_ang": 2.0, "binding_energy_eV": {"r²SCAN": 74.62, "HSE06": 74.62, "PBEsol": 74.63}, "shifts": [{"from": "free HBr's Br bonded to H", "eV": {"r²SCAN": -2.74, "HSE06": -2.74, "PBEsol": -2.73}, "initial-state_part_in_r²SCAN_eV": -1.21, "final-state_part_in_r²SCAN_eV": -1.53}], "in_r²SCAN": {"bader_charge_without_and_with_the_hole_e": [-0.8, 0.06], "species'_gain_of_bader_electrons_with_the_hole": 0.14, "correction_for_the_hole's_images_already_included_eV": 3.08}}, {"line": "Al 2p3/2", "atom": "Al2", "which_is": "surface Al bonded to 3 O, and to Br of the species", "atoms_like_it_with_itself": 1, "bond_lengths_ang": {"O": [1.71, 1.79, 1.82], "species Br": [2.28]}, "height_over_the_clean_face's_outermost_heavy_atom_ang": -0.1, "binding_energy_eV": {"r²SCAN": 79.91, "HSE06": 79.87, "PBEsol": 79.71}, "shifts": [{"from": "the substrate's own line", "eV": {"r²SCAN": -0.1, "HSE06": -0.1, "PBEsol": -0.06}, "initial-state_part_in_r²SCAN_eV": -0.26, "final-state_part_in_r²SCAN_eV": 0.16}], "in_r²SCAN": {"bader_charge_without_and_with_the_hole_e": [2.44, 2.77], "correction_for_the_hole's_images_already_included_eV": 2.86}}, {"line": "O 1s", "atom": "O3", "which_is": "surface O bonded to H and 2 Al", "atoms_like_it_with_itself": 1, "bond_lengths_ang": {"H": [0.96], "Al": [1.82, 1.9]}, "height_over_the_clean_face's_outermost_heavy_atom_ang": 0.0, "binding_energy_eV": {"r²SCAN": 539.0, "HSE06": 538.96, "PBEsol": 538.94}, "shifts": [{"from": "the substrate's own line", "eV": {"r²SCAN": 2.13, "HSE06": 2.13, "PBEsol": 2.05}, "initial-state_part_in_r²SCAN_eV": 1.27, "final-state_part_in_r²SCAN_eV": 0.86}], "in_r²SCAN": {"bader_charge_without_and_with_the_hole_e": [-1.51, -0.88], "correction_for_the_hole's_images_already_included_eV": 2.81}}], "agreement_of_the_functionals": {"shifts_whose_sign_they_agree_on": 2, "shifts_whose_sign_they_disagree_on": 0, "other_shifts_within_0.1_eV_of_zero_in_one_or_more": 1, "their_mean_span": "0.05 eV, or 3% of the shifts' mean size"}, "clean_face's_top_atoms'_binding_energies_in_r²SCAN_eV": ["O bonded to 3 Al, 0.7 Å deep: 536.45", "O bonded to 3 Al, 1.3 Å deep: 537.56", "Al bonded to 4 O, 1.8 Å deep: 80.06", "O bonded to 2 Al, 1.2 Å deep: 535.84", "O bonded to 2 Al, 0.9 Å deep: 536.95", "Al bonded to 5 O, 0.9 Å deep: 79.80", "Al bonded to 5 O, 2.2 Å deep: 80.39", "Al bonded to 3 O, 0.5 Å deep: 79.98"], "structure": {"about": "In Å, with z along the outward normal. The atoms with lines are numbered, and the rest of the species and the slab's nearest atoms follow.", "cell_ang": [[10.363, 0.0, 0.0], [-0.074, 10.699, 0.0], [0.0, 0.0, 23.0]], "atoms": ["Br1 0.00 0.00 0.00", "Al2 -0.76 0.52 -2.08", "O3 -2.58 0.49 -2.03", "H -2.99 1.18 -1.51", "O 0.02 1.86 -2.81", "O -0.32 -0.75 -3.27", "Al -3.71 -0.64 -3.06", "O -2.69 -2.04 -2.69", "O -4.91 0.77 -3.23", "O -2.85 -0.46 -4.61", "Al 1.36 -0.91 -3.71", "Al 1.62 2.09 -3.39", "Al -1.48 -1.66 -4.23", "O -2.84 2.75 -4.32", "Al -4.48 2.04 -4.31", "O 2.49 0.44 -3.21"]}, "run_times": ["the ground state of a slab in VASP, in PBEsol and then r²SCAN and then HSE06, with its answer to a field (101 atoms): 489 s on 16 vCPUs (AMD EPYC).", "a core hole of a slab in VASP, in PBEsol and then r²SCAN and then HSE06, 3 runs (101 atoms): 369 to 485 s each on 16 vCPUs (AMD EPYC, Intel Xeon)."]}